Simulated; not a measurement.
{"formula": "Lu5Y11O24", "space_group": "P1", "property": "large polarons", "method": {"name": "r²SCAN, by Fröhlich's model and Feynman's solution of it, from the band masses, the Born charges and the vibrations at Γ", "program": "dft", "known_error": "In our tests on six simple semiconductors and halides, the electrons' coupling lay within 20% of the value that follows from measurements in five (listed by Devreese, arXiv:cond-mat/0004497) and was half of it in CuCl (whose measured phonon we took from memory), and holes, edges of d or f bands and compounds of Pb, Bi or Po weren't tested."}, "notes": ["r²SCAN puts lutetium's filled 4f level too high, which may make the holes too heavy. In our tests on 66 wide-gap oxides of Lu, their conductivity mass in r²SCAN was typically 1.5 times that on HSE06's bands, and in 20 it was over twice that.", "Masses are in electron masses, at the polar phonons' energy from each band edge, and α is the Fröhlich coupling. The model leaves out short-range forces, which can trap a carrier whatever its α.", "Here k is in the reciprocal vectors of the cell that is given.", "The remaining notes are on the crystal's structure and ground state.", "The gap in r²SCAN is typically 20 to 30% too narrow, by our tests."], "values": {"electron_frohlich_coupling": 1.86, "electron_polaron_binding_meV": 137, "electron_polaron_mass_m_e": 0.77, "hole_frohlich_coupling": null, "hole_polaron_binding_meV": null, "hole_polaron_mass_m_e": null, "mean_longitudinal_polar_phonon_meV": 72}, "structure": {"cell": {"a": 9.115, "b": 9.115, "c": 9.115, "alpha": 109.45, "beta": 109.45, "gamma": 109.4}, "sites": [["Lu", "1a", 0, 0, 0], ["Lu", "1a", 0.0328, 0.2825, 0.8169], ["Lu", "1a", 0.2815, 0.8155, 0.0325], ["Lu", "1a", 0.4669, 0.7828, 0.7516], ["Lu", "1a", 0.5298, 0.2812, 0.3147], ["Y", "1a", 0.2167, 0.2501, 0.5328], ["Y", "1a", 0.2493, 0.5306, 0.283], ["Y", "1a", 0.2503, 0.0333, 0.7861], ["Y", "1a", 0.4978, 0.5647, 0.0641], ["Y", "1a", 0.4998, 0.0636, 0.5643], ["Y", "1a", 0.717, 0.7511, 0.5342], ["Y", "1a", 0.7473, 0.0324, 0.2807], ["Y", "1a", 0.7506, 0.5329, 0.7824], ["Y", "1a", 0.782, 0.3127, 0.0326], ["Y", "1a", 0.9677, 0.7827, 0.2491], ["Y", "1a", 0.9994, 0.5007, 0.5035], ["O", "1a", 0.0117, 0.2587, 0.0535], ["O", "1a", 0.0208, 0.5737, 0.2941], ["O", "1a", 0.0229, 0.763, 0.0204], ["O", "1a", 0.2082, 0.7625, 0.7557], ["O", "1a", 0.2177, 0.9899, 0.513], ["O", "1a", 0.2339, 0.5641, 0.0402], ["O", "1a", 0.2641, 0.5053, 0.5282], ["O", "1a", 0.2806, 0.0761, 0.058], ["O", "1a", 0.2895, 0.3028, 0.8152], ["O", "1a", 0.477, 0.486, 0.2706], ["O", "1a", 0.4789, 0.3035, 0.5402], ["O", "1a", 0.4873, 0.8014, 0.512], ["O", "1a", 0.5052, 0.0184, 0.3097], ["O", "1a", 0.5179, 0.7932, 0.0088], ["O", "1a", 0.5205, 0.0599, 0.8253], ["O", "1a", 0.7062, 0.52, 0.0094], ["O", "1a", 0.7186, 0.7767, 0.7992], ["O", "1a", 0.7342, 0.262, 0.2416], ["O", "1a", 0.7602, 0.8047, 0.3249], ["O", "1a", 0.7842, 0.2921, 0.7715], ["O", "1a", 0.7892, 0.5424, 0.5531], ["O", "1a", 0.9763, 0.27, 0.5562], ["O", "1a", 0.9788, 0.0036, 0.7436], ["O", "1a", 0.9885, 0.0451, 0.2478]], "relaxed_in": "r²SCAN", "starting_structure": "a guess, made by putting other elements into another crystal's structure, and relaxing or resizing it with learned potentials"}, "ground_state": {"method": "r²SCAN", "program": "dft", "energy_above_hull_meV_per_atom": 2, "magnetic_order": "none"}, "notes_on_the_results": {"notes": ["ε∞ is 3.79 and ε₀ is 12.8, and 1/ε∞ − 1/ε₀, as a mean over directions, is 0.186. The longitudinal polar modes that screen most lie at about 72 meV.", "Electrons, at Γ: the conductivity mass is 0.54, and α uses ⟨√m⟩² = 0.52. Summed over the polar modes, α is 1.86, and with a mean phonon of 72 meV the length √(ħ/2mω) is 10.1 Å. The polaron is bound by 137 meV, and its mass is 0.77.", "Holes, at a point near k = (0.17, 0.12, −0.13): the conductivity mass is 5.5, and α uses ⟨√m⟩² = 6.0. Summed over the polar modes, α is 6.28, and with a mean phonon of 72 meV the length √(ħ/2mω) is 3.0 Å. The polaron is bound by 510 meV, and its mass is 66. With the band's anisotropy, the coupling adds to the polaron's mass, to first order, as α = 7.76 would in a round band. By direction and band, the masses run from about 1.8 to 16 or more, so one mass stands for them only roughly. The polaron's binding and mass are unsure, since so strongly coupled a carrier may well trap itself and hop, which a large polaron's model doesn't describe. Many carriers would lie further from the edge than the band was followed, so the conductivity mass and the polaron's mass are rough. None of these numbers for the holes counts as a value, since in r²SCAN another valley, or a flat stretch of the band, lies within 0.05 eV of their edge, and the model leaves that out.", "Each band within 0.12 eV of an edge is calculated out to 0.4 Å⁻¹ from it, and interpolated smoothly between the calculated directions. The conductivity mass is from the carriers' mean squared speed in those bands, by Boltzmann's weights. Their kT is set to two fifths of the phonons' energy, so that a parabolic band's current would be carried at that energy.", "For the coupling and the range of masses, a band is taken as a parabola in each direction, which understates α and the polaron's mass where it flattens further out. Where it doesn't reach the phonons' energy, the parabola is fitted where it comes nearest to that, and is rough. In the coupling, a split-off band counts by its Boltzmann factor at 300 K, or is left out if it's over 0.04 eV away and flat in some direction. A polaron's mass is the conductivity mass times the factor that Feynman's whole solution gives for the ellipsoid that best fits its band."]}, "run_times": {"this_property": ["r²SCAN DFPT Γ-point phonons, permittivity and Born charges with their ground state (40 atoms, 3×3×3 k-mesh, further k-points of its own for the field's response): 12 min on 16 vCPUs (Intel Xeon).", "r²SCAN single point with band energies, 4 runs (40 atoms, 3×3×3 k-mesh): from 19 s (bands at 1 k-point) to 2.8 min (bands at 189 k-points) on 16 vCPUs (AMD EPYC), summing to 7.8 min.", "Together these used 5.3 vCPU-hours."]}}